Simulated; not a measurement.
{"formula": "Mg2Zn3SeS4", "space_group": "I-4m2", "property": "point defect", "of": {"defect": "interstitial H"}, "method": {"name": "HSE06 supercell at one k-point, with the atoms held where r²SCAN left them after a search in PBEsol, and corrected for its size", "program": "VASP 6.6.1, with our DFT code for the band gap and the permittivities, and pydefect 0.10.1 for the correction", "known_error": "Hydrogen's levels were 0.09 eV from measured ones on average in eight semiconductors, though in wide gaps it came out deep where a shallow state is also seen."}, "notes": ["Charges from +1 to −1 were calculated, in a supercell of 90 atoms whose images lie 11.7 Å apart. There, at one mean-value k-point, away from Γ, VASP relaxed 13 defect structures with PBEsol, and then, with r²SCAN, the best at each charge that the defect held. A relaxation stops, often at its first step in the second functional, once it is predicted to gain under 4 meV more in the first or 8 meV in the second, and that gain is counted. One that runs out of steps may have up to 50 meV left. The size correction (after Kumagai and Oba) uses a static permittivity of 7.5 to 7.9 by axis.", "Only its likeliest places were calculated, so a lower one may have been missed. Only the nearest neighbours are listed, so longer bonds may be left out.", "The remaining notes are on the crystal's structure and ground state.", "The gap in r²SCAN is typically 20 to 30% too narrow, by our tests."], "caution": "Some of these results are doubtful; see the notes after them.", "values": {"host_band_gap_eV": 3.53, "stable_charges": [1, -1], "transition_levels": [{"charges": "+1/-1", "above_valence_band_eV": 2.14, "below_conduction_band_eV": 1.39}]}, "structure": {"cell": {"a": 3.917, "c": 27.898}, "sites": [["Mg", "4e", 0, 0, 0.1925], ["Zn", "2a", 0, 0, 0], ["Zn", "4e", 0, 0, 0.4066], ["Se", "2c", 0, 0.5, 0.25], ["S", "4f", 0, 0.5, 0.0467], ["S", "4f", 0, 0.5, 0.6403]], "relaxed_in": "r²SCAN", "starting_structure": "a calculated one, made by putting other elements into a structure from the Materials Project or the Crystallography Open Database and relaxing it with the learned potential PET-OMat"}, "ground_state": {"method": "r²SCAN", "program": "our DFT code", "energy_above_hull_meV_per_atom": 41, "magnetic_order": "none"}, "notes_on_the_results": {"notes": ["VASP then ran HSE06 on four of the defect's structures and on the perfect cell, with the atoms held. Those are the states that were stable in r²SCAN or might become so, and the hybrid hasn't tested any other charge. The valence-band top is the perfect cell's highest level, moved by r²SCAN's step from its k-point to the true top, and the gap of 3.5 eV is HSE06's by our DFT code.", "As the Fermi level rises through the gap, the defect's charge goes from +1 to −1. (+1/−1) lies 2.14 eV above the valence-band top and 1.39 eV below the conduction-band bottom. It takes more than one electron at once (negative U), and there the charge 0 lies 0.79 eV higher.", "Counting from the valence-band top, the study from r²SCAN's energies, in the same gap, has (+1/−1) at 2.10 eV.", "At a charge of +1, it has 1 S at 1.35 Å, and one Zn atom has moved 0.7 Å away from it. At a charge of −1, it has 2 Mg at 1.88 Å and 1 Zn at 2.23 Å.", "HSE06 often makes so wide a gap too narrow, by a few tenths of an eV or, in the widest, by over 2 eV, so levels may lie further from one edge or both than is given, and one just inside the true gap may be missed."]}, "run_times": {"this_property": ["Our DFT code, r²SCAN single point (10 atoms, 49 k-points): 7 s on 4 vCPUs (AMD EPYC).", "Our DFT code, HSE06 single point with band energies (10 atoms, 49 k-points, bands at 2 k-points): 62 s on 16 vCPUs (AMD EPYC).", "Our DFT code, r²SCAN single point with band energies (10 atoms, 144 k-points, bands at 4 k-points): 10 s on 4 vCPUs (AMD EPYC).", "Our DFT code, r²SCAN DFPT Γ-point phonons, permittivity and Born charges with their ground state (10 atoms, 81 k-points, further k-points of its own for the field's response): 51 s on 4 vCPUs (AMD EPYC 9R45).", "pydefect, finite-size charge corrections, 19 runs: 2 to 3 s each on 4 vCPUs (AMD EPYC), summing to 46 s.", "Its runs, timed or not, include those on the perfect crystal, and the semilocal search for the defect's structures."]}}